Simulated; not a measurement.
{"formula": "Ca4PdSn8", "space_group": "Pmm2", "property": "orbital make-up of the electronic states", "method": {"name": "r²SCAN, with Löwdin's projections of the states", "program": "our DFT code", "known_error": "In our tests on 61 crystals, our DFT code and VASP agreed within 0.05 eV on a centre and 1 point on a share nine times in ten, but another choice of orbitals often changes a share by 10 to 60% of itself, and typically moves a centre by 0.1 eV, or by 0.3 for an early metal's d and 0.7 for a metal's p."}, "notes": ["Our DFT code projects the states on free atoms' orbitals, made orthogonal by Löwdin's method, and our own script averages over energy, so counts and shares are approximate.", "A shell's centre is the mean energy of the middle 80% of its filled states, over all its element's atoms, and its marks are the means around their 10% and 90% points. Its count includes its share of the bonds, so a formally empty shell has one too.", "Energies are from the Fermi level, and states are counted down to −12 eV, or −17 for Sn 5s and Sn 5p. A shell may have gaps between its marks, so its centre is a mean and needn't be a level. Weight in a distant band can pull a mark far out, and the centre too.", "Densities of states are of both spins, and are converged to about 5%, except beside narrow peaks and in dips. Those at the Fermi level are averaged over about 0.1 eV, so beside a steep edge they take in its tail.", "The rest of the states lies in shells that aren't named, such as most elements' outer s, or in no orbital, as between the atoms. Most metals' empty p shells aren't projected on, so their neighbours' counts and shares take in part of that weight.", "The empty d shell of Ca is projected on for the shares, and not for the counts.", "The d shell of Ca is wide enough to take in part of the neighbours' states, so its weight at the Fermi level can be too high.", "These states are calculated without spin–orbit coupling, which would split Sn 5p."], "structure": {"cell": {"a": 4.493, "b": 4.64, "c": 16.766}, "sites": [["Ca", "1a", 0, 0, 0], ["Ca", "1b", 0, 0.5, 0.483], ["Ca", "1c", 0.5, 0, 0.1855], ["Ca", "1d", 0.5, 0.5, 0.6939], ["Pd", "1a", 0, 0, 0.7774], ["Sn", "1a", 0, 0, 0.335], ["Sn", "1a", 0, 0, 0.6223], ["Sn", "1b", 0, 0.5, 0.1564], ["Sn", "1b", 0, 0.5, 0.8611], ["Sn", "1c", 0.5, 0, 0.5087], ["Sn", "1c", 0.5, 0, 0.8604], ["Sn", "1d", 0.5, 0.5, 0.034], ["Sn", "1d", 0.5, 0.5, 0.3323]], "relaxed_in": "r²SCAN", "starting_structure": "a calculated one from the Alexandria database"}, "values": {"filled_shells": {"Pd 4d": {"electrons_per_atom": 9.4, "centre_eV": -3.58, "lower_mark_eV": -4.8, "upper_mark_eV": -2.0}, "Sn 5s": {"electrons_per_atom": 1.6, "centre_eV": -7.01, "lower_mark_eV": -9.3, "upper_mark_eV": -2.5}, "Sn 5p": {"electrons_per_atom": 3.0, "centre_eV": -2.36, "lower_mark_eV": -6.4, "upper_mark_eV": -0.5}}, "states_at_the_fermi_level_per_eV_per_atom": 0.5, "mean_states_per_eV_per_atom_in_ranges_from_the_fermi_level": {"−1.5 to 0 eV": 0.56, "−0.3 to 0 eV": 0.49, "0 to 0.3 eV": 0.51, "0 to 1.5 eV": 0.41}, "shares_at_the_fermi_level_percent": {"Sn 5p": 60, "Ca 3d": 25, "Sn 5s": 8, "Pd 4d": 3, "the rest": 5}, "states_at_the_fermi_level_per_eV_per_atom_of_its_element": {"Ca 3d": 0.41, "Pd 4d": 0.2, "Sn 5s": 0.061, "Sn 5p": 0.49}}, "ground_state": {"method": "r²SCAN", "program": "our DFT code", "energy_above_hull_meV_per_atom": 103, "magnetic_order": "none"}, "notes_on_the_results": {"notes": ["Within 1.5 eV of the Fermi level the density of states, per eV and atom and averaged over about 0.1 eV, is highest (0.62) at −0.95 eV. Within 1.5 eV of the Fermi level it is lowest (0.30) at +1.25 eV."]}, "run_times": {"this_property": ["Our DFT code, r²SCAN single point with density of states, 2 runs (13 atoms, 192 k-points, 840-point k-mesh for the density of states): 2.8 to 2.9 min each on 16 vCPUs (Intel Xeon).", "Of these, the runs added for the analysis of the shells (methods run: r²SCAN) used 47 vCPU-minutes.", "Of these, the runs added for the analysis of the Fermi level (methods run: r²SCAN) used 45 vCPU-minutes.", "A calculation may also rest on runs that weren't added for it."]}}